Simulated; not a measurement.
{"formula": "Y2V2Si2C", "space_group": "C2/m", "property": "magnetic moments under pressure", "method": {"name": "r²SCAN, from cells of slightly less and more volume with the shape and atoms relaxed, at 0 K", "program": "dft", "known_error": "In our tests of r²SCAN on three strongly magnetic metals, the net moment's fall with pressure was within 12% of the measured one in two of them, but three times too small in YFe₂, and in 29 crystals whose d ln m/d ln V was 1 or more, another meta-GGA found no magnetic order in half, and typically differed by a factor of two in the rest."}, "caution": "The crystal's structure or ground state is in some doubt; see the notes after the results.", "structure": {"cell": {"a": 10.838, "b": 3.812, "c": 7.069, "beta": 125.51}, "sites": [["Y", "4i", 0.4315, 0, 0.7096], ["V", "4i", 0.206, 0, 0.0803], ["Si", "4i", 0.1358, 0, 0.6694], ["C", "2a", 0, 0, 0]], "relaxed_in": "r²SCAN", "starting_structure": "a calculated one from the Alexandria database"}, "values": {"log_moment_slope_with_log_volume": 7.6, "hydrostatic_bulk_modulus_GPa": 119}, "ground_state": {"method": "r²SCAN", "program": "dft", "energy_above_hull_meV_per_atom": 56, "magnetic_order": "antiferromagnetic"}, "notes_on_the_results": {"notes": ["With 2% less and more volume (steps of 0.02 in ln V), and the shape and atoms relaxed, in the same magnetic order, the pressure changes by +2.46 and −2.29 GPa, which is a bulk modulus of 119 GPa. Each 1% of volume changes a by 0.32%, b by 0.37% and c by 0.34%, and the angles too.", "The integral of the spin density's size, which is 0.34 μB per atom, changes by −17.91% when squeezed and by +12.50% when stretched, so d ln m/d ln V is 7.60.", "The remaining notes are on the crystal's structure and ground state.", "Only some starts reach its moments, and DFT often gives such a metal moments that the real one lacks, so this one's may not be real."]}, "run_times": {"this_property": ["r²SCAN relaxation in a fixed cell, 7 runs (14 atoms, 432 k-points, spin-polarised): from 66 s (4 steps) to 2.7 min (5 steps) on 16 vCPUs (Intel Xeon), summing to 11 min."]}}